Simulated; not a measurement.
{"formula": "RbAgYF5", "space_group": "C2/c", "property": "refractive index and optical absorption", "method": {"name": "r²SCAN by independent particles, moved to HSE06's gap, without excitons, local fields, phonons or spin–orbit coupling", "program": "dft", "known_error": "In our tests on 54 crystals with direct gaps over 1.2 eV, it missed the refractive index measured below the gap by 3% on average, while Abbe numbers were about a quarter too high, and absorption near the edge was often only half the measured."}, "notes": ["The onsets rest on HSE06's gap, which is too narrow in such halides, and leave out excitons, which lower a real edge and so take back part of that error. In our tests on five, that gap lay from 1.5 eV under the measured edge of absorption to 0.3 above it.", "The remaining notes are on the crystal's structure and ground state.", "r²SCAN puts Cu's and Ag's filled d levels too high, so such a compound's gap is typically 1 to 2 eV too narrow, and can close."], "caution": "Some of these results are doubtful; see the notes after them.", "values": {"refractive_index_at_long_wavelengths": 1.47, "electronic_permittivity": 2.17, "refractive_index_at_589_nm": 1.48, "refractive_index_at_589_nm_by_polarisation": {"at 15° from c": 1.47, "at 27° from a": 1.49, "along b": 1.49}, "birefringence_at_long_wavelengths": 0.022, "birefringence_at_589_nm": 0.023, "abbe_number": 73, "onset_of_direct_absorption_at_1_per_μm_eV": 5.72, "onset_above_band_gap_eV": 0.87, "onset_of_direct_absorption_at_10_per_μm_eV": 8.1, "direct_absorption_at_589_nm_per_μm": 0, "efficiency_of_an_ideal_solar_cell_0.5_μm_thick_by_direct_absorption_percent": 0.0}, "structure": {"cell": {"a": 6.988, "b": 10.826, "c": 8.152, "beta": 102.66}, "sites": [["Rb", "4e", 0, 0.3419, 0.25], ["Ag", "4e", 0, 0.6624, 0.25], ["Y", "4a", 0, 0, 0], ["F", "4e", 0, 0.0746, 0.25], ["F", "8f", 0.1009, 0.1796, 0.5946], ["F", "8f", 0.1952, 0.4455, 0.9679]], "relaxed_in": "r²SCAN", "starting_structure": "a calculated one from the Alexandria database"}, "ground_state": {"method": "r²SCAN", "program": "dft", "energy_above_hull_meV_per_atom": 93, "magnetic_order": "none"}, "notes_on_the_results": {"notes": ["Every transition is moved up by 1.48 eV, which makes the least direct gap 4.85 eV, as in HSE06. That is also its band gap.", "The transition across r²SCAN's least direct gap, at Γ, is weak: its Kane energy 2|p|²/m is 0.04 eV, as a mean over polarisations. No transition at that point up to 3.0 eV higher has a mean Kane energy of 1 eV.", "Direct absorption that is under 1 per μm, but can still matter in a thick piece, begins at the least direct gap of 4.85 eV.", "Some polarisation reaches 1 per μm at 5.45 eV, and at 6.34 eV all of them do, a spread of 0.89 eV. The first polarisation lies at 37° from c and the last at 25° from c, 62° apart. In between, the strongest absorption falls back to 1.8 per μm, at 6.23 eV.", "Up to 12 eV, the mean ε₂, smoothed by 0.1 eV, has peaks of 1.4 at 9.0 eV and 2.1 at 11.4 eV.", "Spin–orbit coupling, which is left out, narrows the band gap by 0.07 eV, and may move the onsets by as much."]}, "run_times": {"this_property": ["HSE06 single point with band energies (16 atoms, 18 k-points, bands at 5 k-points): 34 s on 16 vCPUs (Intel Xeon).", "r²SCAN single point with independent-particle optics (16 atoms, 63 k-points, 144 bands, k·p interpolation between the k-points): 47 s on 4 vCPUs (Intel Xeon).", "r²SCAN single point with independent-particle optics (16 atoms, 63 k-points, 1 k-point for the optics, 39 empty bands): 22 s on 4 vCPUs (Intel Xeon).", "Together these used 14 vCPU-minutes."]}}